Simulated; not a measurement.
{"formula": "La2Ir4InSb3", "space_group": "P-4m2", "property": "Mössbauer parameters", "of": {"nucleus": "193Ir"}, "method": {"name": "r²SCAN", "program": "dft", "known_error": "These runs use's own PAW data, which differ from the ground state's."}, "notes": ["Spin–orbit coupling is left out, which can move the gradients at and beside Ir, In and Sb. In our tests it moved some heavy elements' by next to nothing, and Bi's in Bi₂Se₃ by over half."], "structure": {"cell": {"a": 4.426, "c": 11.062}, "sites": [["La", "2g", 0, 0.5, 0.2507], ["Ir", "1a", 0, 0, 0], ["Ir", "1b", 0.5, 0.5, 0], ["Ir", "2g", 0, 0.5, 0.6358], ["In", "1c", 0.5, 0.5, 0.5], ["Sb", "1d", 0, 0, 0.5], ["Sb", "2g", 0, 0.5, 0.867]], "relaxed_in": "r²SCAN", "starting_structure": "a calculated one from the Alexandria database"}, "values": {"sites": {"Ir1": {"isomer_shift_mm_per_s": -1.26, "quadrupole_splitting_mm_per_s": -2.42, "Vzz_1e21_V_per_m2": -15.7, "asymmetry": 0, "Vzz_axis": "along c"}, "Ir2": {"isomer_shift_mm_per_s": -1.24, "quadrupole_splitting_mm_per_s": -2.15, "Vzz_1e21_V_per_m2": -14.0, "asymmetry": 0, "Vzz_axis": "along c"}, "Ir3": {"isomer_shift_mm_per_s": -0.04, "quadrupole_splitting_mm_per_s": 1.31, "Vzz_1e21_V_per_m2": 8.47, "asymmetry": 0.04, "Vzz_axis": "at right angles to c"}}, "mean_isomer_shift_mm_per_s": -0.65}, "ground_state": {"method": "r²SCAN", "program": "dft", "energy_above_hull_meV_per_atom": 15, "magnetic_order": "none"}, "notes_on_the_results": {"notes": ["The parameters are for atoms at rest. Velocities are for the γ ray of 73 keV. The splitting has the sign of eQVzz, for the ground level's tabulated quadrupole moment Q of +751 mb (Stone, IAEA, INDC(NDS)-0833, 2021). A site's number counts its element's sites in the structure's order.", "By Löwdin's projections in the DFT code, Ir1's d orbitals hold 8.19 electrons, and dxy + dx²−y² − (dxz + dyz)/2 − dz² is −0.17, with z along the axis of Vzz; Ir2's d orbitals hold 8.19 electrons, and dxy + dx²−y² − (dxz + dyz)/2 − dz² is −0.14, with z along the axis of Vzz; Ir3's d orbitals hold 8.28 electrons, and dxy + dx²−y² − (dxz + dyz)/2 − dz² is 0.00, with z along the axis of Vzz. These counts move charge from anions to cations, so they compare only between sites with like neighbours, and to about 0.03 electron. A positive imbalance makes Vzz more positive, but uneven p orbitals, which aren't counted, often outweigh it.", "The isomer shift is against Ir metal, from the density at the nucleus by a straight line that is fitted to the measured shifts of 7 sites. So few sites make the known error itself unsure, and five of them are complex ions, which we calculated in salts of our own choice."]}, "run_times": {"this_property": ["r²SCAN single point with electric field gradients (10 atoms, 1,960 k-points): 4.3 min on 4 vCPUs (Intel Xeon).", "r²SCAN single point with electric field gradients on a coarser k-mesh as a check (10 atoms, 800 k-points): 62 s on 4 vCPUs (Intel Xeon).", "r²SCAN single point (10 atoms, 384 k-points): 47 s on 4 vCPUs (AMD EPYC).", "Together these used 24 vCPU-minutes."]}}